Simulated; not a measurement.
{"series": "Core levels after adsorption of chlorinating gases on amorphous HfO₂ with 6.7 F per nm²", "what_changes": "the gas", "about": "These values are gathered from the members' own records, and the series may have further members that aren't given here. A pair of members is compared in the methods that have both. The methods disagree on it if two put it in opposite orders, each by more than any stated margin, and it's otherwise too close to tell if one is within that margin. Signs are counted likewise. A percentage is null where the mean size is within the margin. Agreement between methods doesn't show that they're right.", "quantities": [{"quantity": "Cl 2p3/2 binding energy from the clean face's vacuum level, in eV", "methods_and_checks": ["Plane-wave PAW DFT in VASP 6.6.1, as the difference of total energies with and without a core hole, corrected on a surface for the hole's periodic images. Each functional takes the same structure, which r²SCAN+rVV10 in our DFT code relaxed, mostly from a learned potential's proposal. Each element's binding energies are tied to one measured line, so the functionals' agreement on their size shows little, and it's their changes between members that test them. The runs have a frozen core, and on our test molecules r²SCAN's 2p shifts of Al, Si, P and S were on average 6 to 7% larger than all-electron PySCF's, by up to 0.6 eV, and some metals' were off by as large a share or more. A small shift whose initial- and final-state parts nearly cancel can be off by a larger one. A member with unlike atoms of an element gives the sort that its note names. Unless the quantity names an element, that atom can be of another element from one member to the next, as the one that binds comes first. Outside metals each face has its own zero, its vacuum level, so a change of binding energy between faces includes that of their potentials, and spectra wouldn't show it as it stands. Members can differ in their site and coverage, and their own records have the known errors."], "members": [{"member": "HCl", "note": "2p3/2 of Cl in HCl, bonded to H, and to Hf of the surface; its own record has a doubt; its sort is unchecked against measurements", "r²SCAN": 206.96, "HSE06": 207.01, "PBEsol": 206.86}, {"member": "BCl3", "note": "2p3/2 of Cl in BCl3, bonded to B, and to Hf of the surface; the mean of 1 at 204.81 and 1 at 205.10 in r²SCAN; its sort is unchecked against measurements", "r²SCAN": 204.95, "HSE06": 204.99, "PBEsol": 204.95}], "agreement": {"margin": 0.1, "all methods": {"on_each_member's_sign": {"agree": 2, "disagree": 0}, "on_each_pair's_order": {"agree": 1, "disagree": 0}}, "HSE06 against r²SCAN": {"on_each_member's_sign": {"agree": 2, "disagree": 0}, "on_each_pair's_order": {"agree": 1, "disagree": 0}, "mean_difference": 0.045, "mean_absolute_difference_as_percent_of_the_mean_size": 0.0, "mean_absolute_difference_in_changes_between_members_as_percent_of_their_mean_size": 0.5}, "PBEsol against r²SCAN": {"on_each_member's_sign": {"agree": 2, "disagree": 0}, "on_each_pair's_order": {"agree": 1, "disagree": 0}, "mean_difference": -0.05, "mean_absolute_difference_as_percent_of_the_mean_size": 0.0, "mean_absolute_difference_in_changes_between_members_as_percent_of_their_mean_size": 5.0}}}, {"quantity": "shift of the named atom's line from the free molecule's, in eV", "methods_and_checks": ["Plane-wave PAW DFT in VASP 6.6.1, as the difference of total energies with and without a core hole, corrected on a surface for the hole's periodic images. Each functional takes the same structure, which r²SCAN+rVV10 in our DFT code relaxed, mostly from a learned potential's proposal. Each element's binding energies are tied to one measured line, so the functionals' agreement on their size shows little, and it's their changes between members that test them. The runs have a frozen core, and on our test molecules r²SCAN's 2p shifts of Al, Si, P and S were on average 6 to 7% larger than all-electron PySCF's, by up to 0.6 eV, and some metals' were off by as large a share or more. A small shift whose initial- and final-state parts nearly cancel can be off by a larger one. A member with unlike atoms of an element gives the sort that its note names. Unless the quantity names an element, that atom can be of another element from one member to the next, as the one that binds comes first. Outside metals each face has its own zero, its vacuum level, so a change of binding energy between faces includes that of their potentials, and spectra wouldn't show it as it stands. Members can differ in their site and coverage, and their own records have the known errors."], "members": [{"member": "HCl", "note": "2p3/2 of Cl in HCl, bonded to H, and to Hf of the surface; counted from free HCl's Cl bonded to H; its own record has a doubt; its sort is unchecked against measurements", "r²SCAN": -0.43, "HSE06": -0.38, "PBEsol": -0.53}, {"member": "BCl3", "note": "1s of B in BCl3, bonded to 3 Cl, and to O of the surface; counted from free BCl3's B bonded to 3 Cl; its sort is unchecked against measurements", "r²SCAN": -1.42, "HSE06": -1.45, "PBEsol": -1.43}], "agreement": {"margin": 0.1, "all methods": {"on_each_member's_sign": {"agree": 2, "disagree": 0}, "on_each_pair's_order": {"agree": 1, "disagree": 0}}, "HSE06 against r²SCAN": {"on_each_member's_sign": {"agree": 2, "disagree": 0}, "on_each_pair's_order": {"agree": 1, "disagree": 0}, "mean_difference": 0.01, "mean_absolute_difference_as_percent_of_the_mean_size": 4.3, "mean_absolute_difference_in_changes_between_members_as_percent_of_their_mean_size": 8.1}, "PBEsol against r²SCAN": {"on_each_member's_sign": {"agree": 2, "disagree": 0}, "on_each_pair's_order": {"agree": 1, "disagree": 0}, "mean_difference": -0.055, "mean_absolute_difference_as_percent_of_the_mean_size": 5.9, "mean_absolute_difference_in_changes_between_members_as_percent_of_their_mean_size": 9.1}}}, {"quantity": "shift from the substrate's own line, of a surface atom that the species has changed, in eV", "methods_and_checks": ["Plane-wave PAW DFT in VASP 6.6.1, as the difference of total energies with and without a core hole, corrected on a surface for the hole's periodic images. Each functional takes the same structure, which r²SCAN+rVV10 in our DFT code relaxed, mostly from a learned potential's proposal. Each element's binding energies are tied to one measured line, so the functionals' agreement on their size shows little, and it's their changes between members that test them. The runs have a frozen core, and on our test molecules r²SCAN's 2p shifts of Al, Si, P and S were on average 6 to 7% larger than all-electron PySCF's, by up to 0.6 eV, and some metals' were off by as large a share or more. A small shift whose initial- and final-state parts nearly cancel can be off by a larger one. A member with unlike atoms of an element gives the sort that its note names. Unless the quantity names an element, that atom can be of another element from one member to the next, as the one that binds comes first. Outside metals each face has its own zero, its vacuum level, so a change of binding energy between faces includes that of their potentials, and spectra wouldn't show it as it stands. Members can differ in their site and coverage, and their own records have the known errors."], "members": [{"member": "HCl", "note": "4f7/2 of surface Hf bonded to 3 O and 4 F, and to Cl of the species; its own record has a doubt; its sort is unchecked against measurements", "r²SCAN": 0.93, "HSE06": 0.97, "PBEsol": 0.87}, {"member": "Cl2", "note": "4f7/2 of surface Hf bonded to 6 O, and to Cl of the species; its sort is unchecked against measurements", "r²SCAN": 0.01, "HSE06": -0.01, "PBEsol": -0.01}, {"member": "BCl3", "note": "4f7/2 of surface Hf bonded to 5 O and F, and to Cl of the species; its sort is unchecked against measurements", "r²SCAN": 0.84, "HSE06": 0.87, "PBEsol": 0.77}], "agreement": {"margin": 0.1, "all methods": {"on_each_member's_sign": {"agree": 2, "disagree": 0, "too_close_to_tell": 1}, "on_each_pair's_order": {"agree": 2, "disagree": 0, "too_close_to_tell": 1}}, "HSE06 against r²SCAN": {"on_each_member's_sign": {"agree": 2, "disagree": 0, "too_close_to_tell": 1}, "on_each_pair's_order": {"agree": 2, "disagree": 0, "too_close_to_tell": 1}, "mean_difference": 0.0167, "mean_absolute_difference_as_percent_of_the_mean_size": 5.1, "mean_absolute_difference_in_changes_between_members_as_percent_of_their_mean_size": 6.5}, "PBEsol against r²SCAN": {"on_each_member's_sign": {"agree": 2, "disagree": 0, "too_close_to_tell": 1}, "on_each_pair's_order": {"agree": 2, "disagree": 0, "too_close_to_tell": 1}, "mean_difference": -0.05, "mean_absolute_difference_as_percent_of_the_mean_size": 8.4, "mean_absolute_difference_in_changes_between_members_as_percent_of_their_mean_size": 5.4}}}]}